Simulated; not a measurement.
{"formula": "K3MgBr6", "space_group": "Cmc2_1", "property": "Bader charges", "method": {"name": "r²SCAN+rVV10, with Bader's analysis of the density", "program": "our DFT code", "known_error": "In our tests on over 100 crystals, our DFT code's and VASP's mean charges of an element differed by 0.01 e in the median, and by about 0.3 e at most, in perchlorates, where our DFT code's match a calculation with all the electrons."}, "notes": ["Sites are numbered by element in the order of the structure's list, and are given only where an element's atoms differ by 0.05 e or more.", "A Bader charge is not an oxidation state: in a salt it's usually smaller, and in an alloy it also counts how the atoms share the space.", "Our own script averages the atoms' charges, and gives any maximum of the density on a bond between two like atoms of a non-metal or metalloid to those atoms.", "Electrons between the atoms, as in an electride, count as an atom's unless the density has a maximum there."], "caution": "The crystal's structure or ground state is in some doubt; see the notes after the results.", "structure": {"cell": {"a": 13.518, "b": 17.399, "c": 6.148}, "sites": [["K", "4a", 0, 0.1196, 0], ["K", "8b", 0.1806, 0.388, 0.0316], ["Mg", "4a", 0, 0.2959, 0.5995], ["Br", "4a", 0, 0.2887, 0.1997], ["Br", "4a", 0, 0.4353, 0.6913], ["Br", "8b", 0.1542, 0.2308, 0.7204], ["Br", "8b", 0.1573, 0.0036, 0.269]], "relaxed_in": "r²SCAN+rVV10", "starting_structure": "a calculated one from the Alexandria database"}, "values": {"mean_charges_e": {"K": 0.86, "Mg": 1.69, "Br": -0.71}, "charges_of_unlike_sites_e": {"Br1": -0.85, "Br2": -0.86, "Br3": -0.85, "Br4": -0.43}, "mean_basin_volumes_Å3": {"K": 22.2, "Mg": 6.2, "Br": 43.6}}, "ground_state": {"method": "r²SCAN+rVV10", "program": "our DFT code", "energy_above_hull_meV_per_atom": 95, "magnetic_order": "none"}, "notes_on_the_results": {"notes": ["The basins leave out 7% of the cell, where the density is under 0.001 electrons per bohr³.", "The remaining notes are on the crystal's structure and ground state.", "In our runs, under 1% of the halogen-rich crystals that began from a measured structure were metals without moments. So the real crystal may distort, split its valences or take moments, and have a gap, though HSE06 seldom opened one in such a metal's own structure."]}, "run_times": {"this_property": ["Our DFT code, r²SCAN+rVV10 single point with Bader charges (20 atoms, 120 k-points): 49 s on 16 vCPUs (Intel Xeon)."]}}